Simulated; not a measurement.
{"formula": "Cu2VO3(PO4)", "space_group": "Cm", "property": "relaxed structure and formation energy", "method": {"name": "r²SCAN", "program": "dft", "known_error": "On oxides and halides in our tests, it missed measured formation enthalpies by 0.07 eV per atom and volumes by 1% on average. Its competing phases and elements may have used any of our builds. Put on one zero, their energies agreed within 0.13 meV per atom in nine of ten, but about one magnetic run in fifty ended in another state."}, "notes": ["A learned potential took the relaxation's first steps, and DFT finished it. No distortion of lower symmetry was looked for, except any that an order of spins or orbitals brings, so the crystal may be unstable against one.", "The hull is built from a list of measured and predicted phases of these elements, in the same method. Most of those were relaxed by a learned potential and then loosely by DFT, which in a few left the potential's cell as it was.", "In our tests the cohesive energies of 22 transition metals missed by 0.4 eV per atom on average, and a compound carries its elements' errors in proportion.", "A label such as O1 counts that element's sites, in the structure's order.", "The formation energy is relative to fcc Cu, bcc V, black P (measured enthalpies usually start from red P or else from white P, which lies higher) and O₂ molecules.", "Our list of phases has no other structure of this formula, so none was compared.", "Its gap is called direct or indirect in the zone of the magnetic cell, which is twice as large as the crystal's primitive cell and folds its bands.", "r²SCAN can choose the wrong magnetic order, or give one to a crystal that really has none."], "caution": "Some of these results are doubtful; see the notes after them.", "values": {"formation_energy_eV_per_atom": -1.845, "energy_above_hull_meV_per_atom": 8, "cohesive_energy_eV_per_atom": 5.09, "band_gap_eV": 1.41, "gap_is_direct": false, "least_direct_gap_eV": 1.43, "density_g_per_cm3": 4.04, "volume_Å3_per_atom": 12.01, "magnetic_order": "antiferromagnetic", "kind_of_order_is_decided_in_this_method": true, "net_moment_μB_per_formula_unit": 0.0, "dimensions_of_bonding": 3, "is_polar": true, "nearest_neighbours_Å": {"P–O": 1.52, "V–O": 1.67, "Cu–O": 1.88}, "neighbours": {"Cu": "5 O (4 at 1.88 to 2.01 and 1 at 2.69 Å) [1 more O at 2.86 Å]", "V": "4 O (2 at 1.67, 1 at 1.73 and 1 at 1.77 Å) [VO₄ tetrahedron]", "P": "4 O (2 at 1.52 and 2 at 1.56 Å)", "O1": "1 V at 1.73 Å and 2 Cu at 1.91 Å", "O2": "1 P at 1.56 Å and 1 V at 1.77 Å (P–O–V 172°)", "O3": "1 P at 1.56 Å and 2 Cu at 2.01 Å", "O4": "1 P at 1.52 Å and 1 Cu at 1.94 Å (P–O–Cu 138°)", "O5": "1 V at 1.67 Å and 2 Cu at 1.88 and 2.69 Å"}, "shortest_distances_of_other_pairs_Å": {"Cu–Cu": 3.0, "Cu–V": 3.2}, "lowest_mixture_of_other_formulas": [{"formula": "Cu3(PO4)2", "space_group": "P-1", "share_of_atoms": 0.591, "formation_energy_eV_per_atom": -1.667, "structure_is_from": "the Materials Project"}, {"formula": "CuV2O6", "space_group": "P-1", "share_of_atoms": 0.409, "formation_energy_eV_per_atom": -2.122, "structure_is_from": "the Materials Project"}], "energy_above_that_mixture_meV_per_atom": 8}, "structure": {"cell": {"a": 7.282, "b": 8.116, "c": 4.823, "beta": 112.05}, "sites": [["Cu", "4b", 0, 0.1851, 0], ["V", "2a", 0.3064, 0, 0.5978], ["P", "2a", 0.7028, 0, 0.4132], ["O", "2a", 0.1126, 0, 0.2523], ["O", "2a", 0.5268, 0, 0.5238], ["O", "2a", 0.8929, 0, 0.7058], ["O", "4b", 0.196, 0.3436, 0.2366], ["O", "4b", 0.2968, 0.1659, 0.7964]], "relaxed_in": "r²SCAN", "before_relaxation": {"source": "a calculated one from the Open Quantum Materials Database", "space_group": "Cm", "cell": {"a": 6.353, "b": 8.285, "c": 4.791, "beta": 104.53}, "sites": [["Cu", "4b", 0, 0.184, 0], ["V", "2a", 0.2804, 0, 0.5744], ["P", "2a", 0.7488, 0, 0.3767], ["O", "2a", 0.1429, 0, 0.2014], ["O", "2a", 0.5549, 0, 0.5146], ["O", "2a", 0.9537, 0, 0.6377], ["O", "4b", 0.2446, 0.3464, 0.1926], ["O", "4b", 0.3035, 0.1745, 0.7664]]}}, "notes_on_the_results": {"notes": ["The crystal's relaxation moved far from the starting structure.", "Through its 5 O, Cu shares an edge with 1 Cu, and corners with 2 Cu (Cu–O–Cu 111°), 3 V and 2 P. Through its 4 O, V shares corners with 6 Cu and 1 P. Through its 4 O, P shares corners with 4 Cu and 1 V.", "Without a U, the gap in r²SCAN of a compound with moments on an open d shell can be several times too narrow."]}, "run_times": {"relaxation_and_ground_state": ["The learned potential PET-OMat, first guess at the structure, which DFT may not use (11 atoms): 9 s on 4 vCPUs (Intel Xeon).", "r²SCAN single point, 10 runs: from 9 s (11 atoms, 80 k-points, light settings) to 40 s (22 atoms, 45 k-points, spin-polarised, light settings) on 4 vCPUs (AMD EPYC), summing to 3.8 min.", "r²SCAN single point, 12 runs (spin-polarised): from 10 s (11 atoms, 240 k-points, light settings) to 35 s (22 atoms, 144 k-points) on 16 vCPUs (AMD EPYC), summing to 3.4 min.", "r²SCAN relaxation, 5 runs (spin-polarised): from 12 s (11 atoms, 144 k-points, 2 steps) to 67 s (22 atoms, 75 k-points, 14 steps) on 16 vCPUs (AMD EPYC), summing to 2.5 min.", "r²SCAN single point with band energies, 3 runs (22 atoms, 144 k-points, spin-polarised): from 37 s (bands at 15 k-points) to 68 s (bands at 105 k-points) on 16 vCPUs (AMD EPYC), summing to 2.5 min.", "Together these used 2.5 vCPU-hours."]}}